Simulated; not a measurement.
{"formula": "ScPt5", "space_group": "P-62m", "property": "orbital make-up of the electronic states", "method": {"name": "r²SCAN, with Löwdin's projections of the states", "program": "our DFT code", "known_error": "In our tests on 61 crystals, our DFT code and VASP agreed within 0.05 eV on a centre and 1 point on a share nine times in ten, but another choice of orbitals often changes a share by 10 to 60% of itself, and typically moves a centre by 0.1 eV, or by 0.3 for an early metal's d and 0.7 for a metal's p."}, "notes": ["Our DFT code projects the states on free atoms' orbitals, made orthogonal by Löwdin's method, and our own script averages over energy, so counts and shares are approximate.", "A shell's centre is the mean energy of the middle 80% of its filled states, over all its element's atoms, and its marks are the means around their 10% and 90% points. Its count includes its share of the bonds, so a formally empty shell has one too.", "Energies are from the Fermi level, and states are counted down to −12 eV, or −17 for Sc 3d. A shell may have gaps between its marks, so its centre is a mean and needn't be a level. Weight in a distant band can pull a mark far out, and the centre too.", "Densities of states are of both spins, and are converged to about 5%, except beside narrow peaks and in dips. Those at the Fermi level are averaged over about 0.1 eV, so beside a steep edge they take in its tail.", "The rest of the states lies in shells that aren't named, such as most elements' outer s, or in no orbital, as between the atoms. Most metals' empty p shells aren't projected on, so their neighbours' counts and shares take in part of that weight.", "The d shell of Sc is wide enough to take in part of the neighbours' states, so its weight in the filled states and at the Fermi level can be too high.", "These states are calculated without spin–orbit coupling, which would split Pt 5d."], "caution": "The crystal's structure or ground state is in some doubt; see the notes after the results.", "values": {"filled_shells": {"Sc 3d": {"electrons_per_atom": 1.8, "centre_eV": -2.95, "lower_mark_eV": -5.9, "upper_mark_eV": -0.7}, "Pt 5d": {"electrons_per_atom": 9.0, "centre_eV": -3.26, "lower_mark_eV": -5.7, "upper_mark_eV": -0.7}}, "states_at_the_fermi_level_per_eV_per_atom": 0.89, "mean_states_per_eV_per_atom_in_ranges_from_the_fermi_level": {"−1.5 to 0 eV": 1.14, "−0.3 to 0 eV": 1.06, "0 to 0.3 eV": 0.6, "0 to 1.5 eV": 0.47}, "shares_at_the_fermi_level_percent": {"Pt 5d": 87, "Sc 3d": 3, "the rest": 10}, "states_at_the_fermi_level_per_eV_per_atom_of_its_element": {"Sc 3d": 0.17, "Pt 5d": 0.93}}, "structure": {"cell": {"a": 4.899, "c": 4.562}, "sites": [["Sc", "1a", 0, 0, 0], ["Pt", "2c", "1/3", "2/3", 0], ["Pt", "3g", 0.3466, 0, 0.5]], "relaxed_in": "r²SCAN", "starting_structure": "a calculated one from the Alexandria database"}, "ground_state": {"method": "r²SCAN", "program": "our DFT code", "energy_above_hull_meV_per_atom": 95, "magnetic_order": "none"}, "notes_on_the_results": {"notes": ["Within 1.5 eV of the Fermi level the density of states, per eV and atom and averaged over about 0.1 eV, is highest (1.35) at −0.45 eV. Within 1.5 eV of the Fermi level it is lowest (0.36) at +0.80 eV.", "The remaining notes are on the crystal's structure and ground state.", "Another structure of this formula, one from Alexandria in space group Cmmm, lies 89 meV per atom below the crystal."]}, "run_times": {"this_property": ["Our DFT code, r²SCAN single point with density of states (6 atoms, 648 k-points, 3,840-point k-mesh for the density of states): 1.7 min on 4 vCPUs (Intel Xeon)."]}}